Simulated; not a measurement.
{"formula": "NaPbYBr6", "space_group": "P-31c", "property": "band gap", "method": {"name": "HSE06, without phonons or spin–orbit coupling, but for the values that name the coupling", "program": "dft", "known_error": "In our tests on ten halides of Tl or Pb, HSE06 without spin–orbit coupling missed the measured gap by 0.3 eV on average, either way."}, "notes": ["The change that spin–orbit coupling makes to the gap is from HSE06 made self-consistent with it.", "In our tests on five halides of Tl or Pb, HSE06's gap with the coupling was 0.4 to 1.0 eV narrower than the measured one."], "structure": {"cell": {"a": 7.248, "c": 12.929}, "sites": [["Na", "2c", "1/3", "2/3", 0.25], ["Pb", "2b", 0, 0, 0], ["Y", "2d", "2/3", "1/3", 0.25], ["Br", "12i", 0.0113, 0.357, 0.6261]], "relaxed_in": "r²SCAN+rVV10", "starting_structure": "a calculated one from the Alexandria database"}, "values": {"band_gap_eV": 4.17, "gap_type": "indirect", "valence_top_at": "Γ", "conduction_bottom_at": "M", "least_direct_gap_eV": 4.41, "least_direct_gap_at": "Γ", "band_gap_with_spin_orbit_eV": 3.42, "least_direct_gap_with_spin_orbit_eV": 3.51}, "ground_state": {"method": "r²SCAN+rVV10", "program": "dft", "energy_above_hull_meV_per_atom": 21, "band_gap_eV": 3.65, "band_gap_with_spin_orbit_eV": 2.96, "magnetic_order": "none"}, "run_times": {"this_property": ["HSE06 single point with band energies, 2 runs (18 atoms, 12 k-points): 10 s (bands at 1 k-point) and 18 s (bands at 4 k-points) on 16 vCPUs (AMD EPYC).", "HSE06+SOC single point with band energies (18 atoms, 12 k-points, bands at 1 k-point): 50 s on 32 vCPUs (AMD EPYC).", "Together these used 34 vCPU-minutes."]}}